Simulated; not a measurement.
{"formula": "Sr6Sc2Al4O15", "space_group": "C2", "property": "surface energy and band edges", "of": {"face": "(2 0 1)", "terminations": ["O (out of SrAlO), with SrO at 0.82 Å, SrAl (out of SrAlO) at 1.65 Å and O at 1.77 Å beneath it as cut", "O (out of SrAlO), with SrAl (out of SrAlO) at 1.65 Å and O at 1.77 Å beneath it as cut"]}, "method": {"name": "r²SCAN on a slab, with HSE06 for the band edges that are marked so", "program": "dft", "known_error": "In our tests on ten faces, ionisation energies were on average 0.4 eV off in HSE06 and 0.8 in r²SCAN, and up to 1.1 and 1.7 too low (MgO), and seven faces' affinities 0.3 and 0.4 eV off on average, and up to 0.9 and 1.2; the surface energy is untested."}, "notes": ["The band edges are the crystal's own, and leave out the face's states in the gap, which either side may hold.", "The cut isn't flat, but goes round some atoms.", "The cut breaks 24.5 Sr–O (2.45 to 2.97 Å), 3.1 Sc–O (2.13 Å) and 1.5 Al–O (1.74 Å) bonds per nm², for the two new faces together.", "The slab's two sides differ, so its energy and stress are their means, and any pair of numbers is in the order of the terminations.", "The slab is bare and stoichiometric. A learned potential (PET-OMat) chose its cut and starting positions, from which r²SCAN relaxed it, with its middle held. A reconstruction may have been missed.", "The remaining notes are on the crystal's structure and ground state.", "The gap in r²SCAN is typically 20 to 30% too narrow, by our tests."], "caution": "Some of these results are doubtful; see the notes after them.", "structure": {"cell": {"a": 17.215, "b": 5.626, "c": 7.559, "beta": 91.33}, "sites": [["Sr", "2a", 0, 0, 0], ["Sr", "2b", 0, 0.9401, 0.5], ["Sr", "4c", 0.1621, 0.5464, 0.9722], ["Sr", "4c", 0.1736, 0.5268, 0.4983], ["Sc", "4c", 0.1583, 0.0263, 0.2489], ["Al", "4c", 0.0153, 0.5007, 0.2283], ["Al", "4c", 0.1923, 0.0352, 0.7552], ["O", "2a", 0, 0.4846, 0], ["O", "4c", 0.0549, 0.2225, 0.2779], ["O", "4c", 0.0707, 0.6064, 0.6894], ["O", "4c", 0.0874, 0.7222, 0.2537], ["O", "4c", 0.1401, 0.03, 0.9535], ["O", "4c", 0.1616, 0.0296, 0.5303], ["O", "4c", 0.2383, 0.3012, 0.2278], ["O", "4c", 0.2472, 0.3006, 0.7664]], "relaxed_in": "r²SCAN", "starting_structure": "a guess, made by putting other elements into another crystal's structure, and relaxing or resizing it with learned potentials", "slab": {"atoms": 81, "thickness_A": 16.8, "surface_cell": {"a": 5.63, "b": 11.92, "gamma": 76.4}}}, "values": {"mean_surface_energy_J_per_m2": 1.49, "ionisation_energy_eV": [6.34, 7.19], "electron_affinity_eV": [1.53, 2.38], "ionisation_energy_hse06_eV": [7.07, 7.93], "electron_affinity_hse06_eV": [1.29, 2.16], "filled_surface_states_above_valence_top_eV": 1.8, "empty_surface_states_below_conduction_bottom_eV": 0.78, "mean_tensile_surface_stress_averaged_over_directions_N_per_m": -0.2, "outer_atoms_move_out_from_slab_middle_A": [{"O": -0.39}, {"O": -0.35}]}, "ground_state": {"method": "r²SCAN", "program": "dft", "energy_above_hull_meV_per_atom": 0, "magnetic_order": "none"}, "notes_on_the_results": {"notes": ["Those differ slightly, which adds to the error of any difference between the runs, and can by itself fail a check.", "The surface stress isn't converged with thickness: a thinner slab gives 0.1 N/m.", "Another cut of this face gives 1.52 J/m²."]}, "run_times": {"this_property": ["The learned potential PET-OMat, first guess at the structure, which DFT may not use (27 atoms): 11 s on 4 vCPUs (Intel Xeon).", "The learned potential PET-OMat, screening and relaxations of candidate slabs, 3 runs (at most 128 atoms): from 3.7 min (1 face) to 20 min (15 faces) on 16 vCPUs (AMD EPYC), summing to 29 min.", "r²SCAN single point, 2 runs (81 atoms, cell with vacuum): 2.1 min (12 k-points) and 15 min (80 k-points) on 16 vCPUs (AMD EPYC).", "r²SCAN single point, 3 runs (27 atoms): from 28 s (36 k-points) to 40 s (48 k-points) on 4 vCPUs (AMD EPYC), summing to 98 s.", "r²SCAN single point, 28 runs: from 13 s (54 atoms, 6 k-points, cell with vacuum) to 2.8 min (81 atoms, 50 k-points, cell with vacuum) on 16 vCPUs, summing to 24 min.", "r²SCAN relaxation in a fixed cell, 13 runs (cell with vacuum): from 31 s (54 atoms, 9 k-points, 6 steps) to 4.2 min (81 atoms, 6 k-points, 10 steps) on 16 vCPUs, summing to 19 min.", "r²SCAN single point with band energies, 6 runs (cell with vacuum): from 1.7 min (81 atoms, 12 k-points, bands at 22 k-points) to 4.2 min (162 atoms, 6 k-points, bands at 14 k-points) on 16 vCPUs, summing to 16 min.", "r²SCAN single point with band energies, 2 runs (27 atoms, bands at 1 k-point): 15 s (15 k-points) and 21 s (30 k-points) on 4 vCPUs (AMD EPYC).", "HSE06 single point with band energies (27 atoms, 15 k-points, bands at 2 k-points): 28 s on 16 vCPUs (AMD EPYC).", "HSE06 single point, 5 runs (cell with vacuum): from 60 s (54 atoms, 6 k-points) to 3.5 min (108 atoms, 3 k-points) on 16 vCPUs, summing to 11 min.", "Together these used 31 vCPU-hours.", "These runs were for 7 cuts of its faces together."]}}